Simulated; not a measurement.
{"formula": "CaAu2GaAl", "space_group": "P4/nmm", "property": "optical response and colour of a metal", "method": {"name": "r²SCAN", "program": "dft", "known_error": "In our tests on 21 metals, its reflectance near 633 nm missed the measured one by 4 percentage points in the median, but by 19 to 28 in copper, TiN and AuAl₂, and in an earlier test by 38 in VN."}, "notes": ["The spectrum is that of independent particles, without local fields or spin–orbit coupling. The free electrons' damping isn't calculated, but taken as 0.1 eV. The transitions between bands are smeared by 0.1 eV, and their lifetimes, which would smooth peaks and dips, are left out.", "A reflectance is a flat surface's at normal incidence, and the colour is that of its mirror reflection in daylight. They and ε are means over polarisations. The film is free-standing and has that mean ε, and the sunlight is AM1.5G. The sphere is far smaller than the wavelength, and a value for a range is a mean over photon energy.", "r²SCAN puts the filled d bands of Au too high, so any transitions from them begin too low, in a true metal by some tenths of an eV.", "The lowest plasmon is taken as the first energy at which ε₁ rises through zero with an ε₂ under 2, or under 5 if that zero is sharp. The strongest peak of energy loss can lie far higher. Over 8 eV ε₁ often grazes zero, so the plasmon can be many eV wide, and another zero could have counted. Its energy hasn't been tested against measurement."], "values": {"unscreened_plasma_energy_of_free_electrons_eV": 5.38, "least_unscreened_plasma_energy_over_polarisations_eV": 3.51, "polarisation_of_plasmon_and_onset": "across c", "lowest_plasmon_eV": 8.29, "interband_onset_eV": null, "reflectance_percent": {"450 nm": 65, "550 nm": 61, "633 nm": 64, "650 nm": 64}, "permittivity_at_633_nm": {"ε1": -10, "ε2": 15}, "interband_ε2": {"0.5 eV": 101, "0.75 eV": 60, "1 eV": 34, "1.25 eV": 21, "1.5 eV": 15, "2 eV": 14, "3 eV": 6.7, "5 eV": 6.0}, "plasmonic_quality_−ε1/ε2_at_633_nm": 0.69, "colour_CIELAB": {"L*": 83, "a*": 1, "b*": -1, "C*": 1}, "sunlight_absorbed_by_an_opaque_piece_percent": 30, "daylight_through_a_10_nm_film_percent": 31, "width_of_hyperbolic_range_eV": 0.0, "absorption_of_a_small_sphere_in_water_um2_per_um3": {"400 to 700 nm": 24, "700 to 1350 nm": 4.8}, "mean_interband_ε2_from_800_to_2500_nm": 41}, "structure": {"origin_choice": 2, "cell": {"a": 4.342, "c": 10.697}, "sites": [["Ca", "2c", 0.25, 0.25, 0.2455], ["Au", "2a", 0.75, 0.25, 0], ["Au", "2c", 0.25, 0.25, 0.6309], ["Ga", "2c", 0.25, 0.25, 0.8672], ["Al", "2b", 0.75, 0.25, 0.5]], "relaxed_in": "r²SCAN", "starting_structure": "a calculated one from the Open Quantum Materials Database"}, "ground_state": {"method": "r²SCAN", "program": "dft", "energy_above_hull_meV_per_atom": 0, "magnetic_order": "none"}, "notes_on_the_results": {"notes": ["The free electrons' plasma energy is 5.38 eV (6.1 across c and 3.5 along c). The plasmon is given for light polarised across c, where the crystal conducts best. With the transitions between bands, the lowest plasmon lies at 8.29 eV, where that polarisation's ε₁ rises through zero and ε₂, with the free electrons' part, is 2.0.", "For light polarised across c, the ε₂ of the transitions between bands is already over 1 at 0.3 eV, the lowest energy that is looked at, so no onset is given. A clear window, in which it stays under 1 just above the plasmon, is looked for only where the plasmon lies under 5 eV.", "At 633 nm, by axis, ε is −6.1 + 14i across c and −18 + 17i along c. Depending on the polarisation, it reflects 58% across c and 75% along c, a contrast of 17 points.", "The absorption of a small sphere of it in water has no strong, clear peak between 0.5 and 5 eV, but rises to 74 μm² per μm³ by 5 eV. The sphere's plasmon needs ε₁ near −3.5 and a small ε₂.", "From 4.07 eV to 4.35 eV, ε₁ is negative for one polarisation and positive for another, and that is the widest of several such stretches. But to count as hyperbolic it has to be larger in size than ε₂ in both, and no such range is 0.05 eV wide. Within that stretch it comes nearest at 4.20 eV, where ε is −1.1 + 5.9i across c and 0.72 + 6.0i along c."]}, "run_times": {"this_property": ["r²SCAN single point with independent-particle optics (10 atoms, 294 k-points, 147-point k-mesh for the optics, 137 bands, k·p interpolation between the k-points): 76 s on 4 vCPUs (AMD EPYC)."]}}